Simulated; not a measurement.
{"material": "amorphous SiO₂/largely crystalline HfO₂ with an oxide layer of 50% La and 50% Y", "family": "dipole layers between amorphous silica and largely crystalline hafnia", "design": {"dopant": "Y", "codopant": "La", "share": 50}, "added_cations_1e14_per_cm2": {"La": 3.63, "Y": 3.63}, "method": "Learned potentials made this structure. NEP89 quenched the two films, and PET-MAD relaxed them, and then, with every mass set to 25 u, melted the middle of the stack at 5000 K, held it at 3200 K for 4.5 ps, cooled it to 1400 K in 9 ps and then to 100 K, and relaxed it. r²SCAN at 500 eV (PAW, Γ point, dipole correction) then relaxed it for up to 12 steps, towards 0.12 eV/Å. Atoms tagged 0 stayed where the potentials put them, and those tagged 2 moved as one body. The undoped stacks' and crystalline oxides' values were calculated beforehand in the DFT code, with the same PAW files. A threshold shift is the vacuum step of a blank, which is the same stack with a layer of HfO₂, less this stack's.", "check_against_measurements": "This method missed its check: for six elements, differences between mean shifts were 0.32 V off, where 0.25 was allowed and predicting no change gives 0.44. That supports a large change's direction, and not its size. The other quantities are unchecked. Measured with Y alone, in other stacks: −0.14 V for 0.1 nm of its oxide, and −0.22 V for 0.7 nm (Zheng et al., IEEE Transactions on Electron Devices, 2022).", "limits": "There is no silicon channel, gate metal or fixed charge, and the layer was put at the interface by hand. The potentials have no explicit long-range electrostatics. PET-MAD's energies favour large dipoles more than r²SCAN's do, so it probably exaggerates differences between layers. The slab's free faces can set its gap. The melt's height is fixed by an assumed volume for each oxide, which the added thickness mostly repeats.", "note": "This is one small glass. Its step scatters from glass to glass by 0.6 to 1.2 V, depending on the layer, so only the mean of many is a prediction. A state's shares are as the DFT code divides it among the atoms, and another division would give other shares.", "zero_of_the_shifts": "The blank only adds HfO₂ to HfO₂, which should shift nothing, yet its vacuum step lies 0.26 ± 0.05 V from that of the stack with no layer, for an unknown cause. So the zero of these shifts is unsure by about that much, and those from the blank were mostly more negative than the measured ones.", "threshold_shift_of_all_cells_V": {"mean": -0.47, "standard_error": 0.073, "cells": 127, "mean_from_the_stack_with_no_layer": -0.209}, "r2SCAN": {"vacuum_step_hafnia_less_silica_eV": -1.298, "slab_gap_eV": 3.664, "highest_filled_state_shares": {"Si": 0.0, "O": 0.95, "Hf": 0.03, "La": 0.01, "Y": 0.0}, "lowest_empty_state_shares": {"Si": 0.0, "O": 0.41, "Hf": 0.59, "La": 0.0, "Y": 0.0}, "threshold_shift_V": -0.229, "largest_force_left_eV_per_angstrom": 12.212, "dopants": {"La": {"effective_coordination_number": 4.73, "oxygen_bond_angstrom": 2.389, "share_of_its_oxygens_on_Si": 0.62, "share_of_its_oxygens_on_Hf": 0.44}, "Y": {"effective_coordination_number": 4.98, "oxygen_bond_angstrom": 2.253, "share_of_its_oxygens_on_Si": 0.44, "share_of_its_oxygens_on_Hf": 0.5}}, "Si_O_Si_bridges": 41, "oxygens_on_one_Si": 14, "O_O_bonds": 0}, "structure_from_the_learned_potentials": {"cell_angstrom": [10.5, 10.5, 29.0], "elements": "Si Si O O Si O Si O Si Si O O O O O O Si O O Si O O Si O O O O O Si O O O O Si O O Si Si O O Si O Si Si O O Si Si O O O O O O Si O O O O O O O Si O O Si O Si Si O O Si O O O Hf Hf O Hf Hf O Hf Hf O O O O O O Hf O O O O O O O O O Hf Hf O O O Hf Hf O O O Hf O O O O Hf O Hf O O Hf Hf O Hf Hf Hf Hf O O O O O Hf O Hf O O O O O Hf O O O Hf O O La Y La O O La O O Y Y La O Y O O O O O", "tags": "10101111000111100010000110110000000110011110001110101001110001100001000111221222111212212211122122212112111212222121112212112121112222112121112211111111111111111111", "positions_angstrom": [[0.567, 2.297, 14.687], [3.743, 7.962, 6.09], [0.6, 7.137, 13.401], [6.683, 7.696, 7.985], [0.053, 8.43, 14.212], [1.206, 7.725, 9.501], [8.776, 9.617, 11.895], [2.702, 5.612, 9.118], [7.82, 4.75, 7.143], [2.595, 2.684, 7.419], [5.491, 1.182, 6.256], [4.605, 3.141, 12.579], [2.744, 6.776, 15.182], [8.29, 0.633, 11.962], [6.149, 9.599, 9.992], [7.615, 5.301, 8.661], [2.109, 6.927, 8.399], [10.08, 1.79, 8.255], [6.285, 6.916, 10.369], [6.416, 6.373, 8.869], [4.412, 10.348, 8.218], [3.906, 3.559, 7.738], [4.159, 0.345, 6.682], [9.741, 9.359, 13.17], [7.404, 8.641, 12.082], [9.396, 4.462, 6.979], [3.001, 5.486, 12.165], [4.656, 1.081, 10.752], [6.806, 7.455, 6.373], [1.114, 6.364, 7.267], [6.284, 1.548, 8.752], [2.072, 2.208, 8.855], [2.573, 7.153, 5.238], [4.028, 4.717, 8.859], [5.128, 5.672, 8.206], [0.786, 1.323, 10.888], [10.483, 8.812, 9.26], [6.64, 1.864, 7.187], [7.368, 5.939, 6.117], [0.539, 1.225, 13.466], [4.432, 1.547, 12.298], [0.795, 3.839, 14.25], [1.461, 0.621, 12.228], [9.496, 8.738, 6.445], [3.752, 9.564, 5.79], [1.523, 3.654, 6.746], [4.375, 4.679, 11.943], [0.795, 1.257, 9.26], [4.573, 4.314, 10.332], [0.493, 5.216, 5.05], [4.698, 5.208, 16.608], [6.892, 3.44, 6.91], [7.747, 4.116, 14.431], [9.544, 8.254, 8.006], [1.056, 6.641, 5.675], [9.514, 9.057, 10.533], [0.82, 10.165, 8.908], [2.893, 1.271, 12.726], [3.296, 7.754, 7.654], [2.926, 1.389, 6.528], [8.011, 1.134, 6.79], [5.359, 0.787, 13.419], [2.738, 8.327, 15.568], [10.473, 7.84, 5.492], [5.292, 7.533, 5.757], [9.605, 1.288, 6.761], [10.063, 10.273, 6.38], [5.36, 0.402, 9.448], [0.107, 3.94, 6.042], [7.954, 8.522, 5.903], [10.096, 2.412, 5.653], [6.123, 8.373, 11.046], [9.138, 10.153, 17.33], [7.646, 10.1, 14.808], [1.83, 3.89, 22.133], [8.549, 0.389, 23.515], [7.886, 8.77, 16.259], [4.548, 7.395, 21.94], [3.303, 0.391, 23.525], [5.964, 2.14, 22.414], [6.905, 7.299, 15.071], [10.237, 9.029, 18.595], [8.028, 3.766, 19.801], [9.8, 3.893, 21.929], [8.898, 1.802, 19.562], [9.799, 0.392, 21.933], [4.599, 2.144, 23.891], [6.262, 9.102, 20.271], [4.548, 0.395, 21.937], [0.716, 5.641, 22.415], [0.186, 5.54, 16.444], [6.049, 7.348, 18.354], [8.805, 7.533, 18.013], [9.798, 7.392, 21.93], [1.829, 7.393, 22.135], [3.684, 8.998, 14.386], [9.847, 2.144, 23.889], [7.407, 9.142, 23.939], [7.406, 5.637, 23.944], [5.089, 9.263, 18.298], [5.964, 9.141, 22.417], [1.786, 2.156, 20.301], [3.544, 5.94, 19.477], [2.156, 2.141, 23.95], [7.568, 7.354, 19.78], [7.652, 0.341, 20.063], [1.102, 5.607, 20.337], [2.157, 9.142, 23.949], [1.054, 9.165, 20.349], [3.301, 7.391, 23.527], [7.078, 0.391, 22.123], [4.549, 3.898, 21.939], [1.828, 0.391, 22.137], [1.016, 0.23, 18.363], [0.716, 2.141, 22.418], [6.445, 2.148, 20.318], [5.236, 5.382, 18.509], [6.359, 5.631, 20.298], [9.848, 9.137, 23.889], [8.552, 7.388, 23.516], [5.477, 2.128, 18.284], [7.405, 2.139, 23.938], [2.382, 0.273, 19.781], [2.309, 7.419, 20.002], [0.715, 9.14, 22.418], [10.385, 5.572, 18.41], [7.079, 3.891, 22.124], [5.193, 2.124, 16.342], [9.642, 2.105, 15.465], [1.707, 2.047, 15.863], [7.075, 7.389, 22.131], [3.301, 3.891, 23.526], [9.847, 5.638, 23.886], [8.552, 3.888, 23.514], [8.803, 9.14, 19.996], [6.691, 3.867, 18.292], [4.598, 5.642, 23.901], [6.532, 0.338, 18.412], [2.155, 5.642, 23.946], [2.504, 4.025, 19.945], [9.382, 3.825, 18.274], [8.824, 5.694, 19.846], [4.6, 9.144, 23.895], [5.961, 5.639, 22.422], [1.713, 9.556, 12.09], [5.48, 5.498, 12.792], [3.658, 0.702, 15.636], [5.873, 9.015, 13.965], [9.594, 5.495, 14.483], [1.272, 9.048, 15.165], [5.813, 9.338, 16.432], [7.749, 1.704, 13.914], [4.836, 8.384, 12.009], [1.035, 7.418, 18.441], [10.103, 1.793, 17.608], [2.694, 7.6, 12.605], [2.34, 4.66, 16.029], [3.927, 0.708, 18.471], [6.041, 5.348, 14.81], [9.466, 7.896, 15.287], [3.521, 8.963, 19.674], [1.526, 4.197, 18.245], [4.174, 3.533, 18.96], [3.268, 8.948, 16.959]]}, "structure_after_r2SCAN": {"cell_angstrom": [10.5, 10.5, 29.0], "elements": "Si Si O O Si O Si O Si Si O O O O O O Si O O Si O O Si O O O O O Si O O O O Si O O Si Si O O Si O Si Si O O Si Si O O O O O O Si O O O O O O O Si O O Si O Si Si O O Si O O O Hf Hf O Hf Hf O Hf Hf O O O O O O Hf O O O O O O O O O Hf Hf O O O Hf Hf O O O Hf O O O O Hf O Hf O O Hf Hf O Hf Hf Hf Hf O O O O O Hf O Hf O O O O O Hf O O O Hf O O La Y La O O La O O Y Y La O Y O O O O O", "tags": "10101111000111100010000110110000000110011110001110101001110001100001000111221222111212212211122122212112111212222121112212112121112222112121112211111111111111111111", "positions_angstrom": [[0.333, 1.745, 14.66], [3.743, 7.962, 6.09], [0.514, 6.766, 13.223], [6.683, 7.696, 7.985], [-0.19, 7.908, 14.107], [1.208, 7.699, 9.523], [8.609, 9.284, 11.879], [2.708, 5.624, 9.131], [7.82, 4.75, 7.143], [2.595, 2.684, 7.419], [5.491, 1.182, 6.256], [4.397, 3.168, 12.625], [2.219, 6.367, 15.673], [8.18, 0.306, 11.96], [6.023, 9.611, 10.062], [7.615, 5.301, 8.661], [2.109, 6.927, 8.399], [10.08, 1.79, 8.255], [6.11, 6.873, 10.337], [6.416, 6.373, 8.869], [4.412, 10.348, 8.218], [3.906, 3.559, 7.738], [4.159, 0.345, 6.682], [9.537, 8.954, 13.158], [7.228, 8.359, 12.014], [9.396, 4.462, 6.979], [2.88, 5.384, 12.031], [4.516, 1.213, 10.632], [6.806, 7.455, 6.373], [1.114, 6.364, 7.267], [6.284, 1.548, 8.752], [2.072, 2.208, 8.855], [2.573, 7.153, 5.238], [4.028, 4.717, 8.859], [5.128, 5.672, 8.206], [0.638, 1.36, 10.839], [10.456, 8.782, 9.281], [6.64, 1.864, 7.187], [7.368, 5.939, 6.117], [0.37, 0.764, 13.38], [4.244, 1.582, 12.192], [0.491, 3.301, 14.204], [1.294, 0.504, 12.077], [9.496, 8.738, 6.445], [3.752, 9.564, 5.79], [1.523, 3.654, 6.746], [4.296, 4.678, 11.878], [0.78, 1.252, 9.238], [4.586, 4.258, 10.301], [0.493, 5.216, 5.05], [4.29, 4.41, 16.406], [6.892, 3.44, 6.91], [7.483, 3.279, 14.27], [9.544, 8.254, 8.006], [1.056, 6.641, 5.675], [9.447, 8.852, 10.529], [0.783, 10.142, 8.928], [2.692, 1.247, 12.544], [3.296, 7.754, 7.654], [2.926, 1.389, 6.528], [8.011, 1.134, 6.79], [5.139, 0.759, 13.209], [2.353, 7.754, 15.493], [10.473, 7.84, 5.492], [5.292, 7.533, 5.757], [9.605, 1.288, 6.761], [10.063, 10.273, 6.38], [5.32, 0.433, 9.449], [0.107, 3.94, 6.042], [7.954, 8.522, 5.903], [10.096, 2.412, 5.653], [5.914, 8.324, 11.031], [8.659, 9.27, 17.177], [7.054, 9.12, 14.636], [1.233, 2.963, 21.965], [7.953, -0.538, 23.347], [7.516, 7.888, 16.122], [3.952, 6.468, 21.772], [2.706, -0.536, 23.357], [5.367, 1.214, 22.246], [6.744, 6.247, 14.997], [9.699, 8.175, 18.493], [7.453, 2.859, 19.668], [9.204, 2.967, 21.761], [8.375, 0.918, 19.437], [9.203, -0.535, 21.765], [4.002, 1.218, 23.723], [5.705, 8.253, 20.128], [3.952, -0.532, 21.769], [0.12, 4.714, 22.247], [-0.371, 4.772, 16.323], [5.441, 6.436, 18.321], [8.227, 6.669, 17.889], [9.201, 6.466, 21.762], [1.232, 6.466, 21.967], [3.256, 8.152, 14.244], [9.25, 1.217, 23.721], [6.81, 8.215, 23.771], [6.81, 4.71, 23.776], [4.597, 8.387, 18.077], [5.367, 8.214, 22.249], [1.14, 1.232, 20.123], [2.883, 5.001, 19.131], [1.56, 1.215, 23.782], [6.978, 6.48, 19.652], [7.078, -0.536, 19.874], [0.525, 4.656, 20.161], [1.561, 8.215, 23.781], [0.519, 8.23, 20.224], [2.705, 6.465, 23.358], [6.482, -0.536, 21.955], [3.952, 2.972, 21.771], [1.232, -0.535, 21.968], [0.56, -0.711, 18.244], [0.12, 1.214, 22.25], [5.893, 1.25, 20.153], [4.688, 4.503, 18.354], [5.754, 4.692, 20.161], [9.252, 8.211, 23.721], [7.956, 6.461, 23.348], [4.9, 1.246, 18.126], [6.809, 1.212, 23.77], [1.872, -0.672, 19.7], [1.731, 6.497, 19.808], [0.119, 8.214, 22.25], [9.748, 4.715, 18.261], [6.482, 2.965, 21.956], [4.723, 1.224, 16.203], [9.484, 1.41, 15.471], [1.563, 1.535, 15.679], [6.479, 6.462, 21.963], [2.705, 2.964, 23.358], [9.251, 4.712, 23.718], [7.955, 2.962, 23.346], [8.234, 8.266, 19.862], [6.106, 2.972, 18.127], [4.002, 4.715, 23.733], [6.039, -0.544, 18.171], [1.559, 4.715, 23.778], [1.898, 3.081, 19.743], [8.773, 2.971, 18.11], [8.207, 4.807, 19.708], [4.004, 8.217, 23.727], [5.365, 4.712, 22.254], [1.612, 9.478, 11.844], [5.408, 5.463, 12.796], [3.29, 0.07, 15.083], [5.518, 7.702, 13.868], [9.258, 4.856, 14.301], [0.961, 8.552, 15.102], [5.441, 8.114, 16.337], [7.491, 0.882, 14.028], [4.565, 8.198, 11.886], [0.391, 6.518, 18.345], [9.811, 1.078, 17.657], [2.4, 7.402, 12.182], [1.952, 4.052, 16.032], [3.522, -0.176, 18.695], [5.731, 4.376, 14.686], [9.199, 7.245, 15.082], [2.942, 7.976, 19.351], [0.906, 3.161, 18.059], [3.568, 2.65, 18.719], [3.049, 8.521, 16.694]]}, "run_times": ["melt and quench of 2 cells with the learned potential PET-MAD, 64 runs (164 atoms): 2,555 to 6,030 s each on 4 vCPUs (AMD EPYC, Intel Xeon).", "r²SCAN relaxation, 128 runs (164 atoms): 91 to 1,056 s each on 16 vCPUs (AMD EPYC, Intel Xeon).", "HSE06 single point, 4 runs (164 atoms): 394 to 1,043 s each on 16 vCPUs (AMD EPYC, Intel Xeon)."]}